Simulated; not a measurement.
{"formula": "Mg2MnF6", "space_group": "P-31m", "property": "lattice thermal conductivity", "of": {"temperature_K": 300}, "method": {"name": "the phonons' Boltzmann equation with three-phonon, four-phonon and isotope scattering but none by spins, and wave-like tunnelling between branches, on forces from r²SCAN+U", "program": "The DFT code, phono3py 4.13 and FourPhonon 1.3, with our own scripts for the force constants", "known_error": "In our test of r²SCAN near 300 K on 44 crystals that are bonded in three dimensions, it lay typically 13% above single crystals' measured values and 50% above polycrystals', and one in ten was off by a factor of 2. None of those was a metal or a magnet, or held hydrogen."}, "notes": ["The crystal is taken as perfectly ordered, and any mixing of its elements on one kind of site, as in a solid solution, would usually lower the conductivity, and greatly if their masses differ widely.", "The conductivity is a mean over directions, for the perfect lattice as it is at 0 K, whether or not that survives to this temperature.", "The force constants were fitted to the forces in 52 randomly displaced supercells, with Born charges found by perturbation theory with PBEsol+U, on the crystal as relaxed in that, with a U of 3.9 eV on Mn.", "The forces are those of the antiferromagnetic state that was calculated, at 0 K. Heat that the spins carry is left out, and so is their scattering of phonons. That scattering would lower the lattice's part, above all where the spins are disordered. In our test at 300 K, MnF₂, MnO and MnTe, and NiO and Fe₂O₃ with a U, came out at 0.7 to 1.4 times their measured conductivities, but Cr₂O₃ at 3.4 times.", "The strongest bonds set the cubic forces' share, which says little of a loosely held atom.", "The carriers' medians are weighted by the heat that each mode carries, and that of the free path needn't be the product of the other two. These medians follow whichever modes still carry the heat, so more scattering can raise them.", "Branches are counted from the lowest at each wavevector.", "The phonons' mesh has 1,331 wavevectors, and a listed mode's share of the heat is that of all its equivalent wavevectors together. The modes nearest Γ also stand for the longer waves that the mesh misses, so their shares, and those of the lowest frequencies, depend on the mesh.", "Tunnelling between branches is in the conductivity, and is left out of the shares of the heat and of the medians.", "The heat capacity and the diffusivity too are the vibrations' alone.", "Wavevectors q are in the reciprocal axes of the conventional cell.", "The remaining notes are on the crystal's structure and ground state.", "In our tests on five chlorides and bromides, the gap in r²SCAN with a U was up to 1.5 eV too narrow. We have tested no fluoride, whose gap may be several eV too narrow.", "r²SCAN+U can choose the wrong magnetic order, or give one to a crystal that really has none."], "caution": "The crystal's structure or ground state is in some doubt; see the notes after the results.", "values": {"conductivity_W_per_m_K": 8.1, "conductivity_by_axis_W_per_m_K": {"a": 8.8, "b": 8.8, "c": 6.8}, "isotopically_pure_conductivity_W_per_m_K": 8.2, "conductivity_in_100_nm_grains_W_per_m_K": 6.1, "conductivity_by_axis_within_one_100_nm_grain_W_per_m_K": {"a": 6.6, "b": 6.6, "c": 5.1}, "frequency_below_which_heat_is_carried_in_100_nm_grains_cm-1": {"50%": 105, "90%": 271}, "percent_of_heat_by_the_lowest_three_branches_in_100_nm_grains": 65, "lattice_thermal_diffusivity_mm2_per_s": 2.7, "isochoric_heat_capacity_MJ_per_m3_K": 2.98, "heat_carriers": {"median_free_path_nm": 21, "median_speed_km_per_s": 3.0, "median_lifetime_ps": 6.1, "percent_of_heat_capacity_that_carries_half_the_heat": 1.7}, "frequency_below_which_heat_is_carried_cm-1": {"50%": 89, "90%": 235}, "percent_of_heat_by_frequency_cm-1": {"0 to 50": 24, "50 to 100": 34, "100 to 150": 17, "150 to 200": 10, "200 to 250": 5, "250 to 300": 3, "300 to 350": 3, "over 350": 3}, "percent_of_heat_by_branch": {"1": 27, "2": 22, "3": 25, "4": 3, "5": 2, "6": 3, "7 to 27": 18}, "modes_that_carry_the_most_heat": [{"branch": 3, "at": "q = (1/11, 0, 0)", "equivalent_wavevectors": 6, "frequency_cm-1": 47, "speed_km_per_s": 6.8, "lifetime_ps": 26, "percent_of_heat": 4.9}, {"branch": 1, "at": "q = (1/11, 0, 1/11)", "equivalent_wavevectors": 12, "frequency_cm-1": 28, "speed_km_per_s": 3.0, "lifetime_ps": 58, "percent_of_heat": 3.8}, {"branch": 3, "at": "q = (1/11, 0, 1/11)", "equivalent_wavevectors": 12, "frequency_cm-1": 63, "speed_km_per_s": 6.5, "lifetime_ps": 10, "percent_of_heat": 3.0}, {"branch": 2, "at": "q = (1/11, 0, 1/11)", "equivalent_wavevectors": 12, "frequency_cm-1": 35, "speed_km_per_s": 3.8, "lifetime_ps": 25, "percent_of_heat": 2.6}, {"branch": 1, "at": "q = (1/11, 0, 0)", "equivalent_wavevectors": 6, "frequency_cm-1": 24, "speed_km_per_s": 3.4, "lifetime_ps": 52, "percent_of_heat": 2.5}, {"branch": 3, "at": "q = (0, 0, 1/11)", "equivalent_wavevectors": 2, "frequency_cm-1": 37, "speed_km_per_s": 5.5, "lifetime_ps": 43, "percent_of_heat": 1.9}, {"branch": 2, "at": "q = (1/11, 0, 0)", "equivalent_wavevectors": 6, "frequency_cm-1": 27, "speed_km_per_s": 4.0, "lifetime_ps": 29, "percent_of_heat": 1.9}, {"branch": 3, "at": "q = (1/11, 1/11, 0)", "equivalent_wavevectors": 6, "frequency_cm-1": 80, "speed_km_per_s": 6.6, "lifetime_ps": 11, "percent_of_heat": 1.5}], "heat_capacity_weighted_anharmonic_linewidth_percent_of_frequency": 1.7, "cubic_forces_at_classical_thermal_displacements_percent_of_harmonic": 19, "four_phonon_percent_of_heat_carrying_phonons_scattering": 7, "tunnelling_percent_of_conductivity": 5}, "structure": {"cell": {"a": 5.127, "c": 4.545}, "sites": [["Mg", "2c", "1/3", "2/3", 0], ["Mn", "1b", 0, 0, 0.5], ["F", "6k", 0.3454, 0, 0.2315]], "relaxed_in": "r²SCAN+U (U = 1.7 eV on Mn)", "starting_structure": "a calculated one from the Alexandria database"}, "ground_state": {"method": "r²SCAN+U", "program": "dft", "energy_above_hull_meV_per_atom": 23, "magnetic_order": "antiferromagnetic", "kind_of_order_is_decided_in_this_method": false}, "notes_on_the_results": {"notes": ["The conductivity would be 7% higher without four-phonon scattering, and 1% higher in the relaxation-time approximation.", "Our own correction for the longest sound waves, which phono3py's mesh samples poorly, gives 9% of the conductivity.", "The grains' walls are taken to scatter every phonon. The conductivity in grains includes 0.41 W/(m K) of tunnelling, which was calculated again with the walls' scattering added to the modes' widths. The values by axis within one grain include tunnelling.", "Tunnelling isn't calculated again for the mean values without four-phonon scattering and with one isotope of each element, but is held at 0.41 W/(m K).", "By the fitted force constants, the lowest optical mode at Γ is 144 cm⁻¹, with 60% of its kinetic energy on F and 39% on Mn; and the lowest mode of the waves that double the cell, at L, is 83 cm⁻¹, with 51% of its kinetic energy on Mn, 27% on F and 22% on Mg. A mode can be low because its atoms are heavy, so these shares needn't show which atom is held most loosely.", "A separate calculation of its harmonic spectrum, by frozen waves, found no imaginary mode at its own wavevectors.", "The remaining notes are on the crystal's structure and ground state.", "The magnetic order is undecided, since the lowest states are too close to rank with confidence.", "The gap depends on the order: in r²SCAN+U and on the same k-points, another state, with a net moment of 5.0 μB per formula unit, has a gap that is 0.42 eV narrower."]}, "run_times": {"this_property": ["Drawing of randomly displaced supercells: 2 s on 4 vCPUs (AMD EPYC).", "r²SCAN+U single point, 56 runs (spin-polarised): from 9 s (54 atoms, 2×2×2 k-mesh) to 36 s (90 atoms, 2×2×2 k-mesh) on 16 vCPUs (AMD EPYC), summing to 18 min.", "PBEsol+U single point, 2 runs (18 atoms, spin-polarised): 4 s (48 k-points) and 8 s (196 k-points) on 4 vCPUs (Intel Xeon 6975P-C).", "PBEsol+U relaxation (18 atoms, 48 k-points, spin-polarised, 6 steps): 6 s on 4 vCPUs (AMD EPYC 9R05).", "PBEsol+U single point with band energies, 2 runs (18 atoms, 196 k-points, spin-polarised): 14 s (bands at 3 k-points) and 15 s (bands at 51 k-points) on 4 vCPUs.", "PBEsol+U DFPT permittivity and Born charges with their ground state (18 atoms, 48 k-points, further k-points of its own for the field's response, spin-polarised): 16 s on 16 vCPUs (AMD EPYC).", "phono3py and FourPhonon, phonon Boltzmann transport with three-phonon scattering and randomly sampled four-phonon processes, after a fit of force constants to given forces (9 atoms, 1,331 three-phonon q-points): 3.8 min on 16 vCPUs (AMD EPYC).", "Together these used 5.8 vCPU-hours."]}}